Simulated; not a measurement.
{"film": "amorphous In–Ga–Zn oxide (In:Ga:Zn = 2:1:1)", "defect": "one added H", "method": "Plane-wave PAW DFT in VASP 6.6.1, with the potentials In_d, Ga_d_GW, Zn, O and H, at 450 eV, in a periodic amorphous cell of about 72 metal atoms, made self-consistent at the one k-point (¼, ¼, ¼). Each run begins with a rough one in PBEsol, which in a charged cell gives a BRMIX warning, as it starts from neutral atoms. Every run is a single point at a structure that r²SCAN relaxed in our DFT code, in a cell that a learned potential had quenched. A defect's structure is a minimum from a search about one site. It needn't be the lowest there, nor its charge the stable one. The cell has one defect for about 100 O, and a uniform background cancels any charge. Its O are matched to the perfect film's by the least movement, which also names any vacant site, and a distance from the defect is from the nearest of that site and its H. r²SCAN and LAK are meta-GGAs, and HSE06 is a screened hybrid. A quadrupole coupling, as NMR sees it, is C_Q = eQV_zz/h, where V_zz is the largest principal value in size of the electric field gradient at the nucleus, with the atoms at rest and no spin. η is that tensor's asymmetry, from 0 to 1, and near 1 the sign of C_Q means little. Q is 2.85783 for ²H, −25.58 for ¹⁷O, 772 for ¹¹⁵In, 107 for ⁷¹Ga and 122 for ⁶⁷Zn, in mb (Pyykkö, Mol. Phys. 116, 1328, 2018), the last good to 8%. The cores are frozen, so their polarisation is left out. The atoms described are any H, any hydroxyl's O, the nearest metal to any H on metal and, where electrons are trapped, the nearby metal or pair of metals whose spheres gain most s electrons in r²SCAN. Beside an H, those must also match the metals that hold the electrons in our DFT code. If that leaves no O or no metal, the most changed one is added, which is that within 4 Å whose 1s level the defect moves most, up or down. In, Ga and Zn count as bonded to O within 2.65, 2.35 and 2.5 Å, and to H within 2.45, 2.2 and 2.25, and H to O within 1.3.", "film's_making": "The film is modelled by 8 cubic, periodic and stoichiometric cells of 171 atoms, with no surface and no hydrogen of their own. A learned potential cooled each from a melt, at 10 K/ps from 1,900 to 700 K, at no pressure. r²SCAN relaxed the cells to zero pressure, though a cube keeps a shear stress of about 1 GPa, and aged them: it put a vacancy (neutral, and +2) or a proton at each O, or a hydride beside each metal atom, relaxed, undid that and relaxed again, and kept any form that was over 0.04 eV lower with no O–O or metal–metal bond. A wider search can still find lower ones. A sputtered or ALD film isn't made so, and its structure may differ.", "known_errors": "Against PySCF's r²SCAN with all electrons in 11 small molecules, the gradients at In, Ga and Zn were on average 10 to 12% too small with the usual potentials, and 2 to 4% with semicore ones, which free the next s and p shells. With either they were about 4% too small at O, and 3% too large at H. In four cells of amorphous InGaZnO₄, semicore potentials raised In's by 10%, Ga's by 9% and Zn's by 4%. No value here is corrected for that. In five defects' cells with the usual potentials, a cutoff of 600 eV or four k-points moved an element's in r²SCAN by under 1% on average. No larger cell was tried, and no second code has repeated a film.", "lab_check": "Against seven measured couplings of Zn, Ga and O in crystalline oxides and hydroxides, r²SCAN's median miss was 20%, which misses our bar of 15%, LAK's 20% and HSE06's 18%. r²SCAN's were 20 to 26% too small at three Ga, 43% at the one Zn, and up to 17% too large at three O. With semicore potentials, which we tried afterwards, its median miss was 18%. We found none at In or H, or in a film.", "series": "Quadrupole couplings: added H atoms in amorphous In–Ga–Zn oxide (In:Ga:Zn = 2:1:1)", "cell": {"name": "cell 2, site 84", "atoms_with_no_defect": "In36 Ga18 Zn18 O99", "side_Å": 13.01, "film's_density_g/cm³": 6.1}, "charge": "−1", "hydrogen_is": "H on metal", "atoms_within_4_Å_of_the_defect_or_described_below,_by_their_numbers_in_this_cell,_xyz_in_Å": "H 171: 0.00 0.00 0.00; Zn 54: -1.62 -0.06 0.01; Ga 47: 1.57 -0.94 -0.08; O 157: 2.13 0.46 -1.12; O 94: 1.60 -1.27 1.69; O 93: -1.89 -1.82 -0.74; O 97: 0.91 -2.33 -1.13; O 86: -0.65 2.64 0.42; O 169: -1.69 0.06 2.22; In 0: 0.98 0.12 -2.79; In 33: -0.09 -1.50 2.82; O 117: -3.02 1.13 -0.55; Zn 63: -0.24 2.95 -1.50; Zn 55: -0.88 -2.42 -2.30; O 141: -0.35 1.76 -3.01; In 29: -1.27 2.04 2.88; Zn 58: 2.79 2.34 -1.34; Ga 45: -2.03 -3.30 0.31; O 74: -1.54 -2.91 2.10; O 84: -0.57 -0.96 -3.75; O 125: 3.49 -1.73 -0.34; O 160: 2.61 2.92 0.55", "about_this_form": ["This form came from a search for H on metal, which usually isn't the lowest at this charge: in r²SCAN a hydroxyl beside a metal–metal bond is often lower."], "nuclei": [{"nucleus": "²H of atom 171", "is": "an H on metal", "neighbours_(and_how_many_O_each_metal_has)": "Zn at 1.62 Å (3 O), Ga at 1.83 Å (4 O); nearest O at 2.45 and 2.65 Å", "C_Q_MHz": {"r²SCAN": 0.078, "LAK": 0.081, "HSE06": 0.081}, "η": {"r²SCAN": 0.03, "LAK": 0.03, "HSE06": 0.03}}, {"nucleus": "¹⁷O of atom 93", "is": "the most changed O within 4 Å", "neighbours_(and_how_many_O_each_metal_has)": "Ga at 1.82 Å (4 O), Zn at 1.94 Å (3 O), Zn at 1.95 Å (5 O)", "from_the_defect_Å": 2.73, "in_the_perfect_film": "Ga at 1.85 Å (4 O), Zn at 1.87 Å (3 O), Zn at 2.00 Å (5 O)", "moved_from_there_Å": 0.3, "in_the_perfect_film_in_r²SCAN": {"C_Q_MHz": 5.74, "η": 0.47}, "C_Q_MHz": {"r²SCAN": 5.53, "LAK": 5.21, "HSE06": 5.65}, "η": {"r²SCAN": 0.13, "LAK": 0.12, "HSE06": 0.15}}, {"nucleus": "⁶⁷Zn of atom 54", "is": "the nearest metal to an H on metal", "neighbours": "O at 1.92, 1.94 and 2.22 Å; H at 1.62 Å; nearest metal Ga at 3.29 Å", "from_the_defect_Å": 1.62, "in_the_perfect_film": "O at 1.87, 1.87 and 2.03 Å; nearest metal Ga at 3.24 Å", "moved_from_there_Å": 0.37, "in_the_perfect_film_in_r²SCAN": {"C_Q_MHz": 47.2, "η": 0.47}, "C_Q_MHz": {"r²SCAN": 30.9, "LAK": 31.4, "HSE06": 31.6}, "η": {"r²SCAN": 0.49, "LAK": 0.49, "HSE06": 0.51}}], "other_atoms_within_4_Å": {"columns": "the atom (and its neighbours), its distance from the defect in Å, C_Q in MHz in the perfect film in r²SCAN, the same here in r²SCAN, LAK and HSE06, and η here in r²SCAN", "rows": ["Ga 47 (4 O and 1 H, was 4 O) 1.83 19.4 24.2 24.3 25.2 0.74", "O 157 (InGaZn) 2.45 4.06 5.13 4.82 5.38 0.26", "O 94 (InGaZn) 2.65 5.42 5.10 4.58 5.37 0.73", "O 97 (InGaZn2) 2.74 2.57 2.52 2.46 2.49 0.79", "O 86 (In3Zn) 2.75 3.28 3.79 3.55 3.94 0.06", "O 169 (In3Zn) 2.79 1.96 2.74 2.61 2.91 0.32", "In 0 (5 O) 2.96 223 267 266 280 0.49", "In 33 (5 O) 3.20 148 157 156 168 0.47", "O 117 (InGaZn) 3.27 4.95 4.76 4.35 5.01 0.58", "Zn 63 (4 O) 3.32 -17.0 -18.1 -18.5 -19.0 0.39", "Zn 55 (5 O) 3.45 -20.2 -23.6 -24.0 -24.5 0.35", "O 141 (In3Zn) 3.50 -2.06 1.82 1.65 1.91 0.97", "In 29 (5 O) 3.75 -228 -215 -213 -228 0.75", "Zn 58 (4 O) 3.88 -15.0 -15.1 -15.2 -15.8 0.59", "Ga 45 (4 O) 3.89 5.9 -8.6 -8.5 -9.1 0.51", "O 74 (In2Ga) 3.91 5.34 5.33 4.92 5.60 0.42", "O 84 (In2Zn2) 3.91 2.06 1.89 1.76 2.03 0.26", "O 125 (In3Ga) 3.92 -1.65 -1.20 -1.15 -1.24 0.15", "O 160 (InGaZn) 3.95 -5.11 -5.00 -4.67 -5.26 0.96"]}, "run_times": ["r²SCAN ground state, with core levels and field gradients, in VASP, 2 runs (171 to 172 atoms): 487 to 681 s each on 16 vCPUs (AMD EPYC, Intel Xeon).", "LAK ground state, with core levels and field gradients, in VASP (172 atoms): 933 s on 16 vCPUs (AMD EPYC).", "HSE06 ground state, with core levels and field gradients, in VASP (172 atoms): 3,084 s on 16 vCPUs (Intel Xeon)."]}